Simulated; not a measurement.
{"formula": "Cu2O3", "space_group": "Fdd2", "property": "point defect", "of": {"defect": "Cl on O's site", "site": ["O", "8a", 0, 0, 0.0763]}, "method": {"name": "r²SCAN supercell at one k-point, searched from several starting structures in PBEsol, relaxed in VASP, given its energies by single points in our DFT code, corrected for its size, and set against HSE06's band edges", "program": "VASP 6.6.1 for the supercells' structures, with our DFT code for their energies, our DFT code for the band edges and the permittivity, and pydefect 0.10.1 for the correction", "known_error": "Twenty donors' levels were 0.15 eV from measured ones on average, but the seven deeper than 0.1 eV were 0.4 off and the worst 1.4; formation energies were 0.5 eV off for Schottky and Frenkel pairs, nearly all in halides, and a like calculation of neutral oxygen vacancies was 0.8 eV off. All those tests but the oxygen vacancies' had VASP's energies for the supercells, and not our DFT code's. The cells weren't relaxed again in our DFT code, which would usually change the energies only slightly."}, "notes": ["Only the nearest neighbours are listed, so longer bonds may be left out."], "caution": "Some of these results are doubtful; see the notes after them.", "values": {"host_band_gap_eV": 1.54, "stable_charges": [1, 0], "further_charges_may_be_stable": true, "transition_levels": [{"charges": "+1/0", "above_valence_band_eV": null, "below_conduction_band_eV": null}], "formation_energy_with_fermi_level_at_valence_band_top_eV": {"+1": 1.1, "0": null}, "formation_energy_with_fermi_level_in_mid_gap_eV": 1.87, "growth_for_these_energies": {"chemical_potentials_from_elements_at_0_K_eV": {"Cl": -1.2, "O": 0.0}, "in_equilibrium_with": ["the phases into which the crystal would decompose, in its place", "Cl₂ gas at 1000 K and 1 bar"]}}, "structure": {"cell": {"a": 9.577, "b": 11.875, "c": 3.446}, "sites": [["Cu", "16b", 0.1165, 0.2031, 0], ["O", "8a", 0, 0, 0.0763], ["O", "16b", 0.018, 0.3318, 0.1223]], "relaxed_in": "r²SCAN", "starting_structure": "a calculated one from the Alexandria database"}, "ground_state": {"method": "r²SCAN", "program": "our DFT code", "energy_above_hull_meV_per_atom": 73, "magnetic_order": "none"}, "notes_on_the_results": {"notes": ["Charges from +1 to −1 were calculated, in a supercell of 80 atoms whose images lie 9.6 Å apart. There, at one mean-value k-point, away from Γ, VASP relaxed ten defect structures with PBEsol, and then, with r²SCAN, the best at each charge that the defect held. A relaxation stops, often at its first step in the second functional, once it is predicted to gain under 4 meV more in the first or 8 meV in the second, and that gain is counted. One that runs out of steps may have up to 50 meV left. The size correction (after Kumagai and Oba) uses a static permittivity of 11.3 to 17.8 by axis, from our DFT code's perturbation theory with r²SCAN. That functional gives this crystal a direct gap of only 0.42 eV, so the permittivity is a rough one, from a coarse k-mesh that avoids the points of high symmetry. Of two sites it is on the one that is lowest at a charge of +1, by 0.56 eV in PBEsol. Its other charges were started only there, and on another site its levels may differ.", "Aligned by the mean electrostatic potential, HSE06's valence-band top lies 0.88 eV below r²SCAN's, and its conduction-band bottom 0.31 eV above r²SCAN's, whose gap is 0.36 eV with the supercell's settings. Unless it is said below, a deep level stays put while those edges move, so its depth changes by that edge's shift.", "The formation energies and levels are from single points in our DFT code with r²SCAN, at the same k-point, on the structures that VASP relaxed: the perfect cell's and the defect's at a charge of +1. The elements' energies are our DFT code's too, as the chemical potentials are. The structures, the spins, the orbitals that decide which states count and the band masses are VASP's. So are r²SCAN's own gap and band edges above.", "The level (+1/0) isn't settled: at a charge of 0, not every starting structure settled in the search for a distortion that traps its electron. It isn't known whether the defect can turn negative.", "At a charge of +1, it has 2 Cu at 2.13 Å, where O had 2 Cu at 1.79 Å, and lies 0.3 Å off the site.", "By these energies the crystal can't form from O₂ at 1000 K and 1 bar (−1.10 eV for O), so, of the growths that its competing phases allow, the one that needs the least of that gas is taken, whether or not it is the best. These energies put the crystal 71 meV per atom above its competing phases of other formulas, so it is taken as level with them, which narrows the chemical potentials' range or fixes them.", "At a charge of −1 the extra electrons spread widely from each of the search's usual starting structures that settled in PBEsol, whose conduction band lies too low. So three distorted starting structures were relaxed again at a k-point where that band lies 0.25 eV higher. None gave a settled structure with those electrons localised in the gap. A DX centre isn't ruled out.", "These further numbers aren't settled. With a calculated band mass of 1.1 free-electron masses, a hydrogen-like model would bind the electron at a charge of 0 by roughly 0.067 eV.", "These numbers aren't settled, and are only for information. With the Fermi level at the valence-band top, the formation energy came out at 2.58 eV or less at a charge of 0. A bound isn't a run's energy, but that of the next charge with a weakly bound carrier added.", "No growth is in equilibrium with so unstable a crystal. Its own atoms' chemical potentials are on average 0.07 eV higher than those that are used, and one element's may be many times that, which would shift the formation energies, but not the levels. The supercell's shape and volume were held, and the strain around this Cl reaches its images, so the formation energies may be too high or too low.", "The remaining notes are on the crystal's structure and ground state.", "In r²SCAN, a gap as narrow as this crystal's is often half the real one, or less."]}, "run_times": {"this_property": ["Our DFT code, r²SCAN single point (10 atoms, 160 k-points): 12 s on 4 vCPUs (Intel Xeon).", "Our DFT code, HSE06 single point with band energies (10 atoms, 192 k-points, bands at 3 k-points): 3.2 min on 16 vCPUs (Intel Xeon).", "Our DFT code, r²SCAN single point with band energies (10 atoms, 192 k-points, bands at 4 k-points): 13 s on 4 vCPUs (Intel Xeon).", "Our DFT code, r²SCAN DFPT permittivity and Born charges with their ground state (10 atoms, 81 k-points): 12 min on 4 vCPUs (Intel Xeon).", "Our DFT code, r²SCAN DFPT Γ-point phonons with their ground state (10 atoms, 81 k-points): 15 min on 16 vCPUs (AMD EPYC).", "pydefect, finite-size charge corrections, 9 runs: 2 to 3 s each on 4 vCPUs, summing to 19 s.", "Our DFT code, r²SCAN single point, 2 runs (80 atoms, 1 k-point): 63 s (charged cell) and 69 s on 4 vCPUs (Intel Xeon).", "Its runs, timed or not, include those on the perfect crystal, and any on an element, but not those behind its hull of competing phases."]}}